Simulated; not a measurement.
{"formula": "Pb7Br2F12", "space_group": "P-6", "property": "relaxed structure and formation energy", "method": {"name": "r²SCAN", "program": "dft", "known_error": "On oxides and halides in our tests, it missed measured formation enthalpies by 0.07 eV per atom and volumes by 1% on average. Its competing phases and elements may have used one too. Put on one zero, their energies agreed within 0.13 meV per atom in nine of ten, but about one magnetic run in fifty ended in another state."}, "notes": ["A learned potential took the relaxation's first steps, and DFT finished it. No distortion of lower symmetry was looked for, except any that an order of spins or orbitals brings, so the crystal may be unstable against one.", "The values with spin–orbit coupling rest on a further run, with no atom moved. All the others leave it out. In our tests on four compounds of Pb, formation energies lay 0.12 eV per atom below measured enthalpies on average without the coupling, and 0.03 below with it.", "The hull is built from a list of measured and predicted phases of these elements, in the same method. Most of those were relaxed by a learned potential and then loosely by DFT, which in a few left the potential's cell as it was.", "Without spin–orbit coupling, which lowers free atoms of Tl, Pb, Bi and Po, the cohesive energy is too high.", "A label such as Pb1 counts that element's sites, in the structure's order.", "The formation energy is relative to fcc Pb, solid Br₂ and F₂ molecules.", "Our list of phases has no other structure of this formula, so none was compared.", "Without spin–orbit coupling, the gap in r²SCAN of a halide of Tl or Pb is typically about 10% too narrow.", "With spin–orbit coupling a gap in r²SCAN is usually too narrow, so it needn't be nearer the real one than the gap without."], "structure": {"cell": {"a": 10.349, "c": 4.011}, "sites": [["Pb", "1a", 0, 0, 0], ["Pb", "3j", 0.4099, 0.0993, 0], ["Pb", "3k", 0.1062, 0.7133, 0.5], ["Br", "1c", "1/3", "2/3", 0], ["Br", "1f", "2/3", "1/3", 0.5], ["F", "3j", 0.1165, 0.276, 0], ["F", "3j", 0.4337, 0.3852, 0], ["F", "3k", 0.0402, 0.4247, 0.5], ["F", "3k", 0.2049, 0.1267, 0.5]], "relaxed_in": "r²SCAN", "before_relaxation": {"source": "a measured one from the Crystallography Open Database", "space_group": "P-6", "cell": {"a": 10.356, "c": 4.022}, "sites": [["Pb", "1a", 0, 0, 0], ["Pb", "3j", 0.4101, 0.1003, 0], ["Pb", "3k", 0.1071, 0.7116, 0.5], ["Br", "1c", "1/3", "2/3", 0], ["Br", "1f", "2/3", "1/3", 0.5], ["F", "3j", 0.1159, 0.276, 0], ["F", "3j", 0.431, 0.3847, 0], ["F", "3k", 0.0402, 0.4247, 0.5], ["F", "3k", 0.2109, 0.1271, 0.5]]}}, "values": {"formation_energy_eV_per_atom": -2.366, "energy_above_hull_meV_per_atom": 0, "cohesive_energy_eV_per_atom": 3.93, "band_gap_eV": 4.53, "gap_is_direct": false, "least_direct_gap_eV": 4.58, "density_g_per_cm3": 8.21, "volume_Å3_per_atom": 17.71, "magnetic_order": "none", "formation_energy_with_spin_orbit_eV_per_atom": -2.241, "band_gap_with_spin_orbit_eV": 4.01, "least_direct_gap_with_spin_orbit_eV": 4.1, "dimensions_of_bonding": 3, "is_polar": false, "nearest_neighbours_Å": {"Pb–F": 2.41, "Pb–Br": 3.24}, "neighbours": {"Pb1": "9 F (3 at 2.48 and 6 at 2.73 Å) [PbF₉ tricapped trigonal prism]", "Pb2": "7 F (4 at 2.41 to 2.43 and 3 at 2.84 to 3.03 Å) and 2 Br at 3.24 Å", "Pb3": "7 F at 2.44 to 2.73 Å and 2 Br at 3.30 Å", "Br1": "6 Pb at 3.30 Å", "Br2": "6 Pb at 3.24 Å", "F1": "4 Pb (1 at 2.43, 1 at 2.48 and 2 at 2.54 Å)", "F2": "4 Pb (1 at 2.43, 2 at 2.54 and 1 at 2.84 Å)", "F3": "4 Pb (2 at 2.41, 1 at 2.71 and 1 at 2.73 Å, the nearest two 113° apart)", "F4": "3 Pb (1 at 2.44 and 2 at 2.73 Å)"}, "shortest_distances_of_other_pairs_Å": {"Pb–Pb": 3.83}, "lowest_mixture_of_other_formulas": [{"formula": "PbF2", "space_group": "Fm-3m", "share_of_atoms": 0.714, "formation_energy_eV_per_atom": -2.557, "structure_is_from": "the Materials Project"}, {"formula": "PbBrF", "space_group": "P4/nmm", "share_of_atoms": 0.286, "formation_energy_eV_per_atom": -1.86, "structure_is_from": "the Materials Project"}], "energy_above_that_mixture_meV_per_atom": -8}, "measured": ["Measured at 293 K: a = 10.356 Å and c = 4.022 Å (Kubel and Völlenkle, Solid State Sciences 2, 193, 2000; COD 1519065). The relaxed volume is 0.4% smaller. In the measured cell, the relaxed fractional coordinates put every atom within 0.06 Å of its measured place.", "Measured: volume 17.79 Å³/atom (293 K, diffraction)."], "notes_on_the_results": {"notes": ["Through its 9 F, Pb1 shares faces with 5 Pb, edges with 6 Pb, and corners with 6 Pb. Through its 2 Br and 7 F, Pb2 shares faces with 5 Pb, edges with 6 Pb, and corners with 6 Pb. Through its 2 Br and 7 F, Pb3 shares faces with 4 Pb, edges with 8 Pb, and corners with 4 Pb.", "The relaxed crystal is itself among the listed phases, one from the Materials Project, and the Materials Project or the COD lists a sample in its space group.", "No moments survive from a start with parallel spins.", "The band gap is indirect, from A to M. The least direct gap lies at M."]}, "run_times": {"relaxation_and_ground_state": ["r²SCAN single point, 2 runs (21 atoms): 11 s (20 k-points) and 41 s (54 k-points, spin-polarised) on 4 vCPUs (AMD EPYC).", "r²SCAN relaxation, 2 runs (21 atoms): 18 s (144 k-points, 2 steps) and 21 s (54 k-points, 7 steps) on 16 vCPUs (AMD EPYC).", "r²SCAN single point with band energies (21 atoms, 54 k-points, bands at 37 k-points): 15 s on 16 vCPUs (AMD EPYC).", "r²SCAN single point with band energies (21 atoms, 54 k-points, bands at 11 k-points): 25 s on 4 vCPUs (AMD EPYC).", "r²SCAN+SOC single point with band energies, 2 runs (21 atoms, 20 k-points): 21 s (bands at 7 k-points) and 25 s (with a search for the band edges over many further k-points) on 16 vCPUs (AMD EPYC).", "Together these used 32 vCPU-minutes."]}}